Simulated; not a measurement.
{"pair": "B–As", "atomic_numbers": [5, 33], "series": ["Short-range repulsion between B and another atom", "Short-range repulsion between As and another atom"], "about": "The energy of two neutral atoms as they're pushed together, over that of the separate atoms in the same method. It sets how an ion scatters and slows in plasma etching, sputtering and implantation. Each value is that of the lowest electronic state found with the nuclei at rest. A real collision can be too fast to stay in that state, and can eject electrons, and in a solid the neighbours change the last few eV.", "method": "All-electron calculations in PySCF, spin-unrestricted, with scalar relativity (spin-free X2C), Gaussian nuclei, density fitting and no spin–orbit coupling. The basis is Dyall's uncontracted all-electron triple-zeta one, to which we added even-tempered diffuse functions, and d and f functions in its gaps. It has no counterpoise correction. Of the functionals, r²SCAN is the main one, and only ωB97M-V has a term for dispersion.", "search": "At each distance r²SCAN searched the spins and the numbers of filled σ, π, δ and φ orbitals, in the like double-zeta basis, with real orbitals and the symmetry C2v. It moved one electron at a time, tried the neighbouring distances' configurations and orbitals, and tried opposite spins on the two atoms. The other methods ranked up to twelve of its configurations within 2 eV of its lowest, in that basis. Its own lowest few and each of theirs were then run in the triple-zeta basis, where each method gives its lowest. They all start from r²SCAN's orbitals, so they can miss a state that it puts higher or lacks, as where Hartree–Fock would part the two spins further, or slide into another of the same symmetry. No solution's stability was tested, so one may be a saddle point, and too high. For each free atom, up to eight within 2 eV were run in every method. A d-block atom was also run from every high-spin filling of its s and d orbitals, and of their hybrids. Under about 100 eV, Hartree–Fock then made a like search of its own for the pair, and gives the lower of its two results. MP2 and CCSD(T) weren't run on that search's states.", "correlated_methods": "CCSD(T) is unrestricted MP2 in the triple-zeta basis, plus the difference between CCSD(T) and MP2 in the double-zeta one, without its highest empty orbitals. For the pair it's the lowest over the configurations that are lowest in r²SCAN, ωB97M-V or MP2. A run with an amplitude over 0.6 has broken down, and isn't counted, for the pair or for an atom. CCSD(T) also needs the same Hartree–Fock determinant in both bases. So under 100 eV it isn't given where a jump in the difference between their MP2 correlation energies suggests otherwise, as at about 0.2% of points. MP2 and CCSD(T) correlate the outer 36 of the 38 electrons, and are given only at distances where a gap still lies between those and the rest. In MP2 tests of four heavy pairs that freeze shallow shells, that raised the repulsion by up to 4% at 20 to 110 eV, and by up to 16% at a few eV.", "formulas": "ZBL, Kr–C and Molière aren't calculations of this pair. They're the general screened Coulomb formulas that simulators of sputtering and implantation use, with the last two on Firsov's screening length, as in SDTrimSP's manual (Mutzke et al., report IPP 2019-02).", "numerical_checks": "A sample of 89 pairs was searched again, about twice as widely. Atoms with open d shells are the hardest to search, and there is one such atom in 39 of those pairs, and two in 14. Of the sample's 1845 distances, the second search was over 0.05 eV lower at 5 (at worst by 0.08 eV, for Mg–La at 2.2 Å, or 4% of its energy of 2.11 eV), and the first at 4 (at worst by 0.12 eV, for Br–Zr at 2 Å, or 7.1% of its energy of -1.67 eV). At 24 test geometries of 12 pairs, a much finer grid, exact integrals on the same density, and dropping fewer nearly dependent functions each moved r²SCAN's repulsion by at most 0.004 eV, and at most 0.7%.", "lab_check": "This sort of pair hasn't been checked against measurements, which we have only for pairs of noble gases. Pairs of noble gases missed our check against 26 curves of 14 pairs, which were fitted to the scattering of fast beams between 1954 and 1974, and mostly come from one review (Leonas, Sov. Phys. Usp. 15, 266 (1973)). At the middles of those curves, from 0.4 to 78 eV, r²SCAN's closest approach is off by a mean 5.4% (the mark was 5%, the signed mean is +3.7% and the worst 13%), CCSD(T)'s by 5.4% and the ZBL formula's by 9.7%. In its changes between pairs, of a mean 0.61 Å, r²SCAN is off by 21% (the mark was a third), with the right sign in 219 of the 222 over 0.1 Å.", "free_atoms_in_r²SCAN": {"B": {"spin": 1, "highest_filled_level_eV": -4.58}, "As": {"spin": 3, "highest_filled_level_eV": -6.31}}, "energies_eV": [{"distance_Å": 0.1, "r²SCAN": 11470.1, "LDA": 11464.2, "PBE0": 11469.4, "ωB97M-V": 11471.0, "Hartree–Fock": 11473.3, "MP2": 11470.2, "CCSD(T)": 11470.3, "ZBL": 11546.3, "Kr–C": 11674.5, "Molière": 11152.2}, {"distance_Å": 0.125, "r²SCAN": 7942.0, "LDA": 7935.8, "PBE0": 7941.3, "ωB97M-V": 7942.8, "Hartree–Fock": 7945.8, "MP2": 7942.2, "CCSD(T)": 7942.2, "ZBL": 8012.5, "Kr–C": 8094.0, "Molière": 7746.4}, {"distance_Å": 0.15, "r²SCAN": 5734.4, "LDA": 5728.8, "PBE0": 5733.9, "ωB97M-V": 5735.1, "Hartree–Fock": 5737.4, "MP2": 5734.3, "CCSD(T)": 5734.2, "ZBL": 5836.6, "Kr–C": 5901.6, "Molière": 5656.7}, {"distance_Å": 0.2, "r²SCAN": 3258.2, "LDA": 3253.5, "PBE0": 3257.8, "ωB97M-V": 3258.5, "Hartree–Fock": 3259.9, "MP2": 3257.3, "CCSD(T)": 3257.2, "ZBL": 3401.5, "Kr–C": 3464.5, "Molière": 3337.9}, {"distance_Å": 0.25, "r²SCAN": 2033.2, "LDA": 2028.6, "PBE0": 2032.9, "ωB97M-V": 2033.6, "Hartree–Fock": 2035.0, "MP2": 2032.5, "CCSD(T)": 2032.4, "ZBL": 2150.3, "Kr–C": 2216.3, "Molière": 2160.4}, {"distance_Å": 0.3, "r²SCAN": 1369.7, "LDA": 1364.7, "PBE0": 1369.5, "ωB97M-V": 1370.3, "Hartree–Fock": 1372.5, "MP2": 1369.6, "CCSD(T)": 1369.6, "ZBL": 1435.2, "Kr–C": 1498.9, "Molière": 1489.6}, {"distance_Å": 0.35, "r²SCAN": 971.5, "LDA": 966.4, "PBE0": 971.7, "ωB97M-V": 972.6, "Hartree–Fock": 976.6, "MP2": 972.5, "CCSD(T)": 972.9, "ZBL": 996.8, "Kr–C": 1054.2, "Molière": 1074.9}, {"distance_Å": 0.4, "r²SCAN": 698.7, "LDA": 694.1, "PBE0": 699.2, "ωB97M-V": 699.8, "Hartree–Fock": 704.8, "MP2": 699.7, "CCSD(T)": 700.5, "ZBL": 714.2, "Kr–C": 763.4, "Molière": 802.1}, {"distance_Å": 0.45, "r²SCAN": 501.9, "LDA": 498.2, "PBE0": 502.2, "ωB97M-V": 502.7, "Hartree–Fock": 506.5, "MP2": 502.3, "CCSD(T)": 503.0, "ZBL": 524.7, "Kr–C": 565.7, "Molière": 613.8}, {"distance_Å": 0.5, "r²SCAN": 364.1, "LDA": 361.0, "PBE0": 364.4, "ωB97M-V": 364.7, "Hartree–Fock": 367.9, "MP2": 364.2, "CCSD(T)": 364.8, "ZBL": 393.6, "Kr–C": 427.1, "Molière": 478.8}, {"distance_Å": 0.6, "r²SCAN": 201.2, "LDA": 198.6, "PBE0": 201.5, "ωB97M-V": 201.7, "Hartree–Fock": 204.5, "MP2": 201.1, "CCSD(T)": 201.7, "ZBL": 232.7, "Kr–C": 254.8, "Molière": 303.5}, {"distance_Å": 0.7, "r²SCAN": 118.7, "LDA": 116.4, "PBE0": 119.0, "ωB97M-V": 119.1, "Hartree–Fock": 121.9, "MP2": 118.6, "CCSD(T)": 119.2, "ZBL": 144.8, "Kr–C": 159.4, "Molière": 199.8}, {"distance_Å": 0.8, "r²SCAN": 73.52, "LDA": 71.46, "PBE0": 73.82, "ωB97M-V": 73.87, "Hartree–Fock": 76.76, "MP2": 73.48, "CCSD(T)": 74.05, "ZBL": 93.63, "Kr–C": 103.5, "Molière": 134.8}, {"distance_Å": 0.9, "r²SCAN": 46.55, "LDA": 44.65, "PBE0": 46.82, "ωB97M-V": 46.85, "Hartree–Fock": 49.84, "MP2": 46.54, "CCSD(T)": 47.07, "ZBL": 62.34, "Kr–C": 69.2, "Molière": 92.64}, {"distance_Å": 1.0, "r²SCAN": 29.12, "LDA": 27.34, "PBE0": 29.35, "ωB97M-V": 29.4, "Hartree–Fock": 32.45, "MP2": 29.15, "CCSD(T)": 29.6, "ZBL": 42.5, "Kr–C": 47.37, "Molière": 64.51}, {"distance_Å": 1.1, "r²SCAN": 17.37, "LDA": 15.67, "PBE0": 17.57, "ωB97M-V": 17.64, "Hartree–Fock": 20.67, "MP2": 17.42, "CCSD(T)": 17.8, "ZBL": 29.54, "Kr–C": 33.05, "Molière": 45.4}, {"distance_Å": 1.2, "r²SCAN": 9.434, "LDA": 7.827, "PBE0": 9.614, "ωB97M-V": 9.697, "Hartree–Fock": 12.66, "MP2": 9.515, "CCSD(T)": 9.812, "ZBL": 20.87, "Kr–C": 23.4, "Molière": 32.22}, {"distance_Å": 1.3, "r²SCAN": 4.218, "LDA": 2.695, "PBE0": 4.386, "ωB97M-V": 4.485, "Hartree–Fock": 7.377, "MP2": 4.303, "CCSD(T)": 4.546, "ZBL": 14.96, "Kr–C": 16.78, "Molière": 23.03}, {"distance_Å": 1.4, "r²SCAN": 0.938, "LDA": -0.514, "PBE0": 1.101, "ωB97M-V": 1.218, "Hartree–Fock": 3.714, "MP2": 1.001, "CCSD(T)": 1.215, "ZBL": 10.87, "Kr–C": 12.15, "Molière": 16.56}, {"distance_Å": 1.5, "r²SCAN": -0.989, "LDA": -2.389, "PBE0": -0.828, "ωB97M-V": -0.694, "Hartree–Fock": 1.201, "MP2": -0.975, "CCSD(T)": -0.768, "ZBL": 7.99, "Kr–C": 8.869, "Molière": 11.97}, {"distance_Å": 1.6, "r²SCAN": -2.241, "LDA": -3.359, "PBE0": -2.066, "ωB97M-V": -1.851, "Hartree–Fock": -0.248, "MP2": -2.051, "CCSD(T)": -1.832, "ZBL": 5.939, "Kr–C": 6.518, "Molière": 8.687}], "closest_approach": {"about": "The turning point of a head-on collision with that energy in the centre-of-mass frame, by interpolating each method's energies.", "values": [{"energy_eV": 1, "distance_Å": {"r²SCAN": 1.398, "LDA": 1.346, "PBE0": 1.404, "ωB97M-V": 1.409, "Hartree–Fock": 1.51, "MP2": 1.4, "CCSD(T)": 1.409, "ZBL": 2.282, "Kr–C": 2.242, "Molière": 2.303}, "formulas'_errors_in_%_of_r²SCAN's_distance": {"ZBL": 63.3, "Kr–C": 60.4, "Molière": 64.8}, "of_the_methods_but_Hartree–Fock": {"spread_in_%_of_r²SCAN's_distance": 4.5, "against_ZBL": "all stop the atoms closer together"}}, {"energy_eV": 3, "distance_Å": {"r²SCAN": 1.332, "LDA": 1.293, "PBE0": 1.336, "ωB97M-V": 1.339, "Hartree–Fock": 1.425, "MP2": 1.334, "CCSD(T)": 1.34, "ZBL": 1.844, "Kr–C": 1.86, "Molière": 1.94}, "formulas'_errors_in_%_of_r²SCAN's_distance": {"ZBL": 38.5, "Kr–C": 39.7, "Molière": 45.7}, "of_the_methods_but_Hartree–Fock": {"spread_in_%_of_r²SCAN's_distance": 3.6, "against_ZBL": "all stop the atoms closer together"}}, {"energy_eV": 10, "distance_Å": {"r²SCAN": 1.191, "LDA": 1.168, "PBE0": 1.194, "ωB97M-V": 1.195, "Hartree–Fock": 1.246, "MP2": 1.193, "CCSD(T)": 1.197, "ZBL": 1.427, "Kr–C": 1.462, "Molière": 1.556}, "formulas'_errors_in_%_of_r²SCAN's_distance": {"ZBL": 19.8, "Kr–C": 22.7, "Molière": 30.6}, "of_the_methods_but_Hartree–Fock": {"spread_in_%_of_r²SCAN's_distance": 2.5, "against_ZBL": "all stop the atoms closer together"}}, {"energy_eV": 30, "distance_Å": {"r²SCAN": 0.994, "LDA": 0.982, "PBE0": 0.996, "ωB97M-V": 0.996, "Hartree–Fock": 1.018, "MP2": 0.994, "CCSD(T)": 0.997, "ZBL": 1.096, "Kr–C": 1.128, "Molière": 1.221}, "formulas'_errors_in_%_of_r²SCAN's_distance": {"ZBL": 10.2, "Kr–C": 13.5, "Molière": 22.9}, "of_the_methods_but_Hartree–Fock": {"spread_in_%_of_r²SCAN's_distance": 1.6, "against_ZBL": "all stop the atoms closer together"}}, {"energy_eV": 100, "distance_Å": {"r²SCAN": 0.735, "LDA": 0.73, "PBE0": 0.736, "ωB97M-V": 0.736, "Hartree–Fock": 0.742, "MP2": 0.735, "CCSD(T)": 0.736, "ZBL": 0.784, "Kr–C": 0.808, "Molière": 0.879}, "formulas'_errors_in_%_of_r²SCAN's_distance": {"ZBL": 6.7, "Kr–C": 10.0, "Molière": 19.7}, "of_the_methods_but_Hartree–Fock": {"spread_in_%_of_r²SCAN's_distance": 0.8, "against_ZBL": "all stop the atoms closer together"}}, {"energy_eV": 300, "distance_Å": {"r²SCAN": 0.531, "LDA": 0.53, "PBE0": 0.532, "ωB97M-V": 0.532, "Hartree–Fock": 0.533, "MP2": 0.531, "CCSD(T)": 0.532, "ZBL": 0.55, "Kr–C": 0.567, "Molière": 0.603}, "formulas'_errors_in_%_of_r²SCAN's_distance": {"ZBL": 3.6, "Kr–C": 6.7, "Molière": 13.4}, "of_the_methods_but_Hartree–Fock": {"spread_in_%_of_r²SCAN's_distance": 0.4, "against_ZBL": "all stop the atoms closer together"}}, {"energy_eV": 1000, "distance_Å": {"r²SCAN": 0.3457, "LDA": 0.3449, "PBE0": 0.3457, "ωB97M-V": 0.3458, "Hartree–Fock": 0.3464, "MP2": 0.3458, "CCSD(T)": 0.3459, "ZBL": 0.3495, "Kr–C": 0.3579, "Molière": 0.3619}, "formulas'_errors_in_%_of_r²SCAN's_distance": {"ZBL": 1.1, "Kr–C": 3.5, "Molière": 4.7}, "of_the_methods_but_Hartree–Fock": {"spread_in_%_of_r²SCAN's_distance": 0.3, "against_ZBL": "all stop the atoms closer together"}}, {"energy_eV": 3000, "distance_Å": {"r²SCAN": 0.2082, "LDA": 0.208, "PBE0": 0.2082, "ωB97M-V": 0.2082, "Hartree–Fock": 0.2082, "MP2": 0.2082, "CCSD(T)": 0.2081, "ZBL": 0.213, "Kr–C": 0.2153, "Molière": 0.2115}, "formulas'_errors_in_%_of_r²SCAN's_distance": {"ZBL": 2.3, "Kr–C": 3.4, "Molière": 1.6}, "of_the_methods_but_Hartree–Fock": {"spread_in_%_of_r²SCAN's_distance": 0.1, "against_ZBL": "all stop the atoms closer together"}}]}, "momentum_transfer_cross_section": {"about": "The classical scattering integral of 1 − cos θ over the impact area, at that energy in the centre-of-mass frame, by our own quadrature. A calculated curve counts only where it's positive, so the pair's attraction is left out. The nuclear stopping is the energy that the moving atom loses to one at rest, integrated over the impact area, and so is that area times half its loss in a head-on collision. It's for the elements' mean masses, and leaves out electronic stopping.", "values": [{"energy_eV": 100, "area_Å²": {"r²SCAN": 2.11, "LDA": 2.08, "PBE0": 2.12, "ωB97M-V": 2.12, "Hartree–Fock": 2.17, "MP2": 2.11, "CCSD(T)": 2.12, "ZBL": 2.4, "Kr–C": 2.56, "Molière": 3.03}, "formulas'_errors_in_%_of_r²SCAN's_area": {"ZBL": 13.7, "Kr–C": 20.9, "Molière": 43.4}, "nuclear_stopping": {"B on As": {"energy_in_the_laboratory_eV": 114, "eV_Å²": {"r²SCAN": 53.3, "ZBL": 60.6}}, "As on B": {"energy_in_the_laboratory_eV": 793, "eV_Å²": {"r²SCAN": 370.0, "ZBL": 420.0}}}}, {"energy_eV": 300, "area_Å²": {"r²SCAN": 1.13, "LDA": 1.12, "PBE0": 1.13, "ωB97M-V": 1.13, "Hartree–Fock": 1.14, "MP2": 1.13, "CCSD(T)": 1.13, "ZBL": 1.24, "Kr–C": 1.31, "Molière": 1.53}, "formulas'_errors_in_%_of_r²SCAN's_area": {"ZBL": 9.4, "Kr–C": 16.4, "Molière": 35.3}, "nuclear_stopping": {"B on As": {"energy_in_the_laboratory_eV": 343, "eV_Å²": {"r²SCAN": 85.5, "ZBL": 93.5}}, "As on B": {"energy_in_the_laboratory_eV": 2379, "eV_Å²": {"r²SCAN": 592.0, "ZBL": 648.0}}}}, {"energy_eV": 1000, "area_Å²": {"r²SCAN": 0.516, "LDA": 0.514, "PBE0": 0.516, "ωB97M-V": 0.517, "Hartree–Fock": 0.519, "MP2": 0.517, "CCSD(T)": 0.517, "ZBL": 0.53, "Kr–C": 0.561, "Molière": 0.602}, "formulas'_errors_in_%_of_r²SCAN's_area": {"ZBL": 2.8, "Kr–C": 8.6, "Molière": 16.6}, "nuclear_stopping": {"B on As": {"energy_in_the_laboratory_eV": 1144, "eV_Å²": {"r²SCAN": 130.0, "ZBL": 134.0}}, "As on B": {"energy_in_the_laboratory_eV": 7931, "eV_Å²": {"r²SCAN": 902.0, "ZBL": 927.0}}}}, {"energy_eV": 3000, "area_Å²": {"r²SCAN": 0.206, "LDA": 0.206, "PBE0": 0.206, "ωB97M-V": 0.206, "Hartree–Fock": 0.206, "MP2": 0.206, "CCSD(T)": 0.206, "ZBL": 0.214, "Kr–C": 0.222, "Molière": 0.221}, "formulas'_errors_in_%_of_r²SCAN's_area": {"ZBL": 4.0, "Kr–C": 7.8, "Molière": 7.3}, "nuclear_stopping": {"B on As": {"energy_in_the_laboratory_eV": 3433, "eV_Å²": {"r²SCAN": 156.0, "ZBL": 162.0}}, "As on B": {"energy_in_the_laboratory_eV": 23792, "eV_Å²": {"r²SCAN": 1080.0, "ZBL": 1120.0}}}}]}, "electronic_states": {"about": "In r²SCAN. The screening is the energy as a share of the bare nuclei's repulsion. The spin is the excess of electrons with one spin over those with the other, or 2S. Where S² is well over S(S + 1), the determinant mixes several spin states, and its spin needn't be the true ground state's. Other methods' spins are given where their lowest configuration's differs. A dipole is positive if the second atom's end is. The next configuration's energy is over the lowest's, and is given only where one that was run lies within 1 eV. It has to differ in its numbers of σ, π, δ or φ electrons, or of doubly filled orbitals.", "values": [{"distance_Å": 0.1, "screening": 0.483, "electrons": "18 σ, 16 π, 4 δ", "spin": 0, "S²": 0.68, "highest_filled_level_eV": -2.54, "dipole_D": 1.59, "spin_in_other_methods": {"Hartree–Fock": 2, "MP2": 2}, "next_configuration_eV": 0.06, "starts_tried": 12}, {"distance_Å": 0.125, "screening": 0.418, "electrons": "18 σ, 16 π, 4 δ", "spin": 0, "S²": 0.0, "highest_filled_level_eV": -2.59, "dipole_D": -0.02, "starts_tried": 8}, {"distance_Å": 0.15, "screening": 0.362, "electrons": "18 σ, 16 π, 4 δ", "spin": 0, "S²": 0.0, "highest_filled_level_eV": -3.08, "dipole_D": 0.18, "starts_tried": 8}, {"distance_Å": 0.2, "screening": 0.274, "electrons": "18 σ, 16 π, 4 δ", "spin": 0, "S²": 0.0, "highest_filled_level_eV": -3.4, "dipole_D": 1.31, "starts_tried": 8}, {"distance_Å": 0.25, "screening": 0.214, "electrons": "18 σ, 16 π, 4 δ", "spin": 0, "S²": 0.0, "highest_filled_level_eV": -3.34, "dipole_D": 2.39, "starts_tried": 8}, {"distance_Å": 0.3, "screening": 0.173, "electrons": "18 σ, 16 π, 4 δ", "spin": 0, "S²": 0.0, "highest_filled_level_eV": -3.29, "dipole_D": 3.32, "starts_tried": 8}, {"distance_Å": 0.35, "screening": 0.143, "electrons": "18 σ, 16 π, 4 δ", "spin": 0, "S²": 0.0, "highest_filled_level_eV": -3.47, "dipole_D": 3.97, "starts_tried": 8}, {"distance_Å": 0.4, "screening": 0.118, "electrons": "18 σ, 16 π, 4 δ", "spin": 0, "S²": 0.0, "highest_filled_level_eV": -4.7, "dipole_D": 2.67, "starts_tried": 5}, {"distance_Å": 0.45, "screening": 0.0951, "electrons": "18 σ, 16 π, 4 δ", "spin": 0, "S²": 0.0, "highest_filled_level_eV": -6.93, "dipole_D": 1.18, "starts_tried": 5}, {"distance_Å": 0.5, "screening": 0.0766, "electrons": "18 σ, 16 π, 4 δ", "spin": 0, "S²": 0.0, "highest_filled_level_eV": -7.87, "dipole_D": 0.72, "starts_tried": 5}, {"distance_Å": 0.6, "screening": 0.0508, "electrons": "18 σ, 16 π, 4 δ", "spin": 0, "S²": 0.0, "highest_filled_level_eV": -7.99, "dipole_D": 0.7, "starts_tried": 5}, {"distance_Å": 0.7, "screening": 0.035, "electrons": "18 σ, 16 π, 4 δ", "spin": 0, "S²": 0.0, "highest_filled_level_eV": -7.74, "dipole_D": 0.9, "starts_tried": 5}, {"distance_Å": 0.8, "screening": 0.0248, "electrons": "18 σ, 16 π, 4 δ", "spin": 0, "S²": 0.0, "highest_filled_level_eV": -7.57, "dipole_D": 1.0, "starts_tried": 5}, {"distance_Å": 0.9, "screening": 0.0176, "electrons": "18 σ, 16 π, 4 δ", "spin": 0, "S²": 0.0, "highest_filled_level_eV": -7.55, "dipole_D": 0.84, "starts_tried": 5}, {"distance_Å": 1.0, "screening": 0.0123, "electrons": "18 σ, 16 π, 4 δ", "spin": 0, "S²": 0.0, "highest_filled_level_eV": -7.66, "dipole_D": 0.47, "starts_tried": 5}, {"distance_Å": 1.1, "screening": 0.00804, "electrons": "18 σ, 16 π, 4 δ", "spin": 0, "S²": 0.0, "highest_filled_level_eV": -7.87, "dipole_D": 0.03, "starts_tried": 6}, {"distance_Å": 1.2, "screening": 0.00476, "electrons": "18 σ, 16 π, 4 δ", "spin": 0, "S²": 0.0, "highest_filled_level_eV": -7.72, "dipole_D": -0.33, "starts_tried": 8}, {"distance_Å": 1.3, "screening": 0.00231, "electrons": "18 σ, 16 π, 4 δ", "spin": 0, "S²": 0.0, "highest_filled_level_eV": -7.31, "dipole_D": -0.55, "starts_tried": 8}, {"distance_Å": 1.4, "screening": 0.000553, "electrons": "18 σ, 16 π, 4 δ", "spin": 0, "S²": 0.0, "highest_filled_level_eV": -6.98, "dipole_D": -0.66, "spin_in_other_methods": {"Hartree–Fock": 2}, "next_configuration_eV": 0.7, "starts_tried": 8}, {"distance_Å": 1.5, "screening": -0.000625, "electrons": "18 σ, 16 π, 4 δ", "spin": 0, "S²": 0.0, "highest_filled_level_eV": -6.71, "dipole_D": -0.69, "spin_in_other_methods": {"Hartree–Fock": 2}, "next_configuration_eV": 0.17, "starts_tried": 9}, {"distance_Å": 1.6, "screening": -0.00151, "electrons": "19 σ, 15 π, 4 δ", "spin": 2, "S²": 2.01, "highest_filled_level_eV": -6.44, "dipole_D": 0.23, "spin_in_other_methods": {"LDA": 0, "MP2": 0, "CCSD(T)": 0}, "next_configuration_eV": 0.25, "starts_tried": 11}]}, "convergence_with_the_basis": [{"distance_Å": 0.2, "r²SCAN_eV": {"double_zeta": 3269.1, "triple_zeta": 3258.2, "quadruple_zeta": 3257.2}, "triple_over_quadruple_in_%": 0.0}, {"distance_Å": 0.5, "r²SCAN_eV": {"double_zeta": 366.3, "triple_zeta": 364.1, "quadruple_zeta": 363.9}, "triple_over_quadruple_in_%": 0.0}, {"distance_Å": 1.0, "r²SCAN_eV": {"double_zeta": 29.47, "triple_zeta": 29.12, "quadruple_zeta": 29.03}, "triple_over_quadruple_in_%": 0.3}, {"distance_Å": 1.3, "r²SCAN_eV": {"double_zeta": 4.354, "triple_zeta": 4.218, "quadruple_zeta": 4.192}, "triple_over_quadruple_in_%": 0.6}], "against_VASP": {"about": "How close VASP's PAW files can come. These are other runs than those above: r²SCAN without spin and with Fermi smearing of 0.3 eV, for the pair and its atoms, so that both codes treat spin and occupations alike. The values are free energies. VASP had its PBE-made files, a cubic box of 11 Å and the stated cutoff. Its error is against PySCF with all electrons, and includes those of its frozen cores, its overlapping spheres, its cutoff and its box, and that of PySCF's basis. The box's reached 3.5% in tests with Cs, at 3 eV. VASP's error is given as a percentage only where the all-electron repulsion is over 3 eV. A null is a run that didn't converge or finish, as VASP's may not where its spheres overlap far.", "values": [{"distance_Å": 0.6, "all_electrons_eV": 200.1, "VASP_eV": {"B and As at 400 eV": 137.9, "B and As_d at 400 eV": 256.3, "B_h_GW and As_sv_GW at 900 eV": 151.9}, "error_in_%": {"B and As at 400 eV": -31.1, "B and As_d at 400 eV": 28.1, "B_h_GW and As_sv_GW at 900 eV": -24.1}}, {"distance_Å": 0.7, "all_electrons_eV": 117.6, "VASP_eV": {"B and As at 400 eV": 96.11, "B and As_d at 400 eV": 153.7, "B_h_GW and As_sv_GW at 900 eV": 94.15}, "error_in_%": {"B and As at 400 eV": -18.3, "B and As_d at 400 eV": 30.7, "B_h_GW and As_sv_GW at 900 eV": -19.9}}, {"distance_Å": 0.8, "all_electrons_eV": 72.47, "VASP_eV": {"B and As at 400 eV": 66.62, "B and As_d at 400 eV": 91.37, "B_h_GW and As_sv_GW at 900 eV": 62.5}, "error_in_%": {"B and As at 400 eV": -8.1, "B and As_d at 400 eV": 26.1, "B_h_GW and As_sv_GW at 900 eV": -13.8}}, {"distance_Å": 0.9, "all_electrons_eV": 45.49, "VASP_eV": {"B and As at 400 eV": 45.01, "B and As_d at 400 eV": 53.84, "B_h_GW and As_sv_GW at 900 eV": 42.13}, "error_in_%": {"B and As at 400 eV": -1.1, "B and As_d at 400 eV": 18.3, "B_h_GW and As_sv_GW at 900 eV": -7.4}}, {"distance_Å": 1.0, "all_electrons_eV": 28.06, "VASP_eV": {"B and As at 400 eV": 28.95, "B and As_d at 400 eV": 31.24, "B_h_GW and As_sv_GW at 900 eV": 27.26}, "error_in_%": {"B and As at 400 eV": 3.1, "B and As_d at 400 eV": 11.3, "B_h_GW and As_sv_GW at 900 eV": -2.9}}, {"distance_Å": 1.1, "all_electrons_eV": 16.31, "VASP_eV": {"B and As at 400 eV": 17.2, "B and As_d at 400 eV": 17.43, "B_h_GW and As_sv_GW at 900 eV": 16.19}, "error_in_%": {"B and As at 400 eV": 5.4, "B and As_d at 400 eV": 6.9, "B_h_GW and As_sv_GW at 900 eV": -0.7}}, {"distance_Å": 1.2, "all_electrons_eV": 8.37, "VASP_eV": {"B and As at 400 eV": 8.944, "B and As_d at 400 eV": 8.801, "B_h_GW and As_sv_GW at 900 eV": 8.36}, "error_in_%": {"B and As at 400 eV": 6.9, "B and As_d at 400 eV": 5.1, "B_h_GW and As_sv_GW at 900 eV": -0.1}}, {"distance_Å": 1.3, "all_electrons_eV": 3.133, "VASP_eV": {"B and As at 400 eV": 3.436, "B and As_d at 400 eV": 3.333, "B_h_GW and As_sv_GW at 900 eV": 3.126}, "error_in_%": {"B and As at 400 eV": 9.7, "B and As_d at 400 eV": 6.4, "B_h_GW and As_sv_GW at 900 eV": -0.2}}, {"distance_Å": 1.4, "all_electrons_eV": -0.202, "VASP_eV": {"B and As at 400 eV": -0.057, "B and As_d at 400 eV": -0.107, "B_h_GW and As_sv_GW at 900 eV": -0.21}}, {"distance_Å": 1.5, "all_electrons_eV": -2.235, "VASP_eV": {"B and As at 400 eV": -2.165, "B and As_d at 400 eV": -2.2, "B_h_GW and As_sv_GW at 900 eV": -2.236}}, {"distance_Å": 1.6, "all_electrons_eV": -3.395, "VASP_eV": {"B and As at 400 eV": -3.364, "B and As_d at 400 eV": -3.39, "B_h_GW and As_sv_GW at 900 eV": -3.393}}, {"distance_Å": 1.8, "all_electrons_eV": -4.194, "VASP_eV": {"B and As at 400 eV": -4.194, "B and As_d at 400 eV": -4.196, "B_h_GW and As_sv_GW at 900 eV": -4.191}}]}, "run_times": ["a free atom's levels in PySCF, in r²SCAN and then Hartree–Fock, to choose its frozen core, 2 runs (1 atoms): 2 to 3 s each on 16 vCPUs (AMD EPYC, Intel Xeon).", "all-electron runs of a free atom in PySCF: a search of its configurations in r²SCAN, and then LDA, PBE0, ωB97M-V, Hartree–Fock, MP2 and CCSD(T), 2 runs (1 atoms): 6 to 69 s each on 16 vCPUs (AMD EPYC).", "all-electron runs of the pair at each distance in PySCF: a search of its configurations in r²SCAN, and then LDA, PBE0, ωB97M-V, Hartree–Fock, MP2 and CCSD(T) (2 atoms): 2,263 s on 16 vCPUs (AMD EPYC).", "a search of the pair's configurations, in all-electron Hartree–Fock in PySCF (2 atoms): 142 s on 16 vCPUs (AMD EPYC).", "all-electron r²SCAN single points without spin in PySCF, of the pair and its atoms (2 atoms): 34 s on 16 vCPUs (AMD EPYC)."]}